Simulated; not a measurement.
{"material": "amorphous Dy₀.₉Al₀.₁O₁.₀₉N₀.₂₇ on Si", "family": "amorphous insulators on silicon, germanium and other cubic channels", "design": {"channel": "Si", "host": "Dy", "guest": "Al", "share": 0.1, "nitrogen": 0.2}, "what": "one cell of amorphous Dy₀.₉Al₀.₁O₁.₀₉N₀.₂₇", "formula": "Al4Dy37N11O45", "method": "Quenched from the melt with the learned potential PET-MAD, which also gave the vibrations, and relaxed with its cell in r²SCAN (our DFT code). The gap with vibrations is from one snapshot, so its difference from the gap at rest is noisy. A gap is at Γ. It passes over one filled level for every 20 anions, and up to as many empty ones that are spread over fewer than ten atoms. The optical permittivity is from r²SCAN in VASP.", "check_against_measurements": {"summary": "This method failed its check, against internal photoemission from one group on 12 channels and photoemission from seven groups on silicon. Between channels, a change in the insulator's conduction edge over the channel's valence edge was 0.68 eV off (root mean square), where 0.5 was allowed and predicting no change gives 0.70. A change of insulator was 0.69 eV off for electrons, against 0.64, and 0.87 for holes, against 0.92. Without silica, both were about twice as far off as predicting no change. Against internal photoemission, the conduction edges of insulators other than silica lay 0.5 eV too low on silicon, on average, and 0.5 eV too high on germanium. Barriers for holes were 0.7 eV too high on average, and Al₂O₃'s and HfO₂'s on silicon 0.9 to 2.3 eV too high. Nine of the alloy channels weren't compared, SiGe among them. The channel's gap, which the barrier for electrons subtracts, is unchecked, as are the density, the permittivity and the bonds.", "properties": {}}, "known_limit": "Where our DFT code holds a lanthanide's 4f shell in the core, it uses pslibrary's PAW files with an added f projector. That projector was set by agreement with VASP, so a repeat in VASP isn't wholly independent.", "caveats": ["The learned potential treated Dy as Y. DFT has Dy with its 4f shell in the core, so the edges leave out any 4f levels.", "By our own rule, a cell is partly crystallised if its cations' strongest Bragg peak is over half a perfect crystal's. Glassy ones have 0.15 to 0.4 of it, and some lie between.", "The hybrid's gaps of these glasses can miss those of real films by about 2 eV either way. Silica's is 9.9 eV against a measured 8.9 (Afanas'ev and Stesmans, 2000)."], "quench_ps": 13.8, "partly_crystallised": false, "density_g_cm3": 7.721, "optical_permittivity_zz": 4.23, "gap_ev": {"r2scan": 2.651, "hse06": 3.424, "dielectric_dependent_pbe0": 4.044, "dielectric_dependent_pbe0_with_vibrations": 3.82}, "cations": {"Al": {"anions_around": 4.0, "median_bond_angstrom": 1.778}, "Dy": {"anions_around": 5.595, "median_bond_angstrom": 2.278}}, "largest_force_left_ev_angstrom": 0.047, "structure_from_learned_potential": {"lattice_angstrom": [[11.543, 0.0, 0.0], [0.0, 11.543, 0.0], [0.0, 0.0, 11.543]], "sites_fractional": [["O", 0.6106, 0.8134, 0.0978], ["O", 0.0226, 0.3087, 0.2138], ["O", 0.1619, 0.029, 0.1019], ["N", 0.4577, 0.9612, 0.8405], ["Dy", 0.7434, 0.7746, 0.4381], ["Dy", 0.4614, 0.8071, 0.9795], ["O", 0.3805, 0.9455, 0.0939], ["Dy", 0.0019, 0.7465, 0.3055], ["Dy", 0.2475, 0.7532, 0.5041], ["O", 0.4091, 0.1904, 0.0098], ["O", 0.4231, 0.1726, 0.619], ["Dy", 0.8324, 0.9278, 0.7984], ["N", 0.4487, 0.426, 0.833], ["O", 0.82, 0.5771, 0.535], ["O", 0.5184, 0.6897, 0.8195], ["Al", 0.7266, 0.621, 0.6581], ["Dy", 0.6309, 0.387, 0.3733], ["O", 0.6094, 0.0842, 0.1305], ["Dy", 0.7279, 0.0857, 0.5144], ["Dy", 0.3427, 0.0087, 0.683], ["N", 0.5588, 0.571, 0.3156], ["O", 0.7274, 0.1987, 0.3237], ["Dy", 0.0583, 0.3965, 0.846], ["N", 0.8152, 0.4463, 0.2997], ["Dy", 0.3985, 0.605, 0.217], ["Dy", 0.3256, 0.3618, 0.965], ["Dy", 0.0183, 0.9077, 0.0336], ["O", 0.9546, 0.376, 0.4908], ["Al", 0.6654, 0.2161, 0.1857], ["O", 0.9605, 0.9958, 0.6867], ["O", 0.9171, 0.0305, 0.1484], ["Dy", 0.2421, 0.8983, 0.2321], ["Dy", 0.0732, 0.1343, 0.7528], ["Al", 0.904, 0.5069, 0.4173], ["Dy", 0.4652, 0.9087, 0.4047], ["Dy", 0.5908, 0.5329, 0.8992], ["Dy", 0.3432, 0.5867, 0.7726], ["N", 0.0484, 0.5798, 0.3994], ["Dy", 0.2943, 0.187, 0.4791], ["N", 0.3602, 0.7555, 0.3357], ["O", 0.0448, 0.7687, 0.8824], ["Dy", 0.7466, 0.9434, 0.1143], ["Dy", 0.4741, 0.5996, 0.4924], ["Dy", 0.9032, 0.252, 0.3535], ["Dy", 0.1571, 0.6368, 0.0121], ["O", 0.6969, 0.9711, 0.6689], ["O", 0.8475, 0.8312, 0.9927], ["O", 0.8063, 0.755, 0.2619], ["O", 0.2187, 0.3502, 0.4146], ["O", 0.1514, 0.3115, 0.6949], ["O", 0.7444, 0.2814, 0.0758], ["N", 0.812, 0.7274, 0.7408], ["O", 0.1937, 0.9728, 0.8153], ["O", 0.254, 0.4953, 0.1375], ["O", 0.9067, 0.0977, 0.4604], ["Dy", 0.8371, 0.3785, 0.6432], ["Dy", 0.8758, 0.6665, 0.9174], ["O", 0.5356, 0.2865, 0.2346], ["O", 0.2747, 0.7425, 0.8801], ["Dy", 0.0298, 0.9698, 0.5177], ["O", 0.6972, 0.4911, 0.7328], ["N", 0.1125, 0.7735, 0.1451], ["O", 0.2156, 0.4975, 0.8849], ["O", 0.952, 0.3125, 0.9818], ["Dy", 0.8679, 0.4263, 0.1071], ["Dy", 0.6704, 0.6503, 0.1717], ["O", 0.973, 0.0703, 0.9143], ["O", 0.7045, 0.2747, 0.5546], ["O", 0.6483, 0.2346, 0.816], ["O", 0.5211, 0.4267, 0.5238], ["O", 0.1803, 0.0769, 0.584], ["O", 0.9972, 0.514, 0.7034], ["O", 0.9215, 0.2634, 0.7574], ["N", 0.3517, 0.0555, 0.347], ["O", 0.1302, 0.798, 0.6541], ["O", 0.1806, 0.2287, 0.9337], ["Dy", 0.1379, 0.4424, 0.2791], ["Dy", 0.0396, 0.1728, 0.0755], ["O", 0.1285, 0.8652, 0.3875], ["Dy", 0.2851, 0.0518, 0.9634], ["N", 0.2938, 0.5813, 0.5857], ["Dy", 0.5383, 0.3188, 0.6806], ["O", 0.9171, 0.8099, 0.4858], ["Dy", 0.4355, 0.1269, 0.1909], ["Dy", 0.5603, 0.8403, 0.7022], ["Dy", 0.9704, 0.6894, 0.6307], ["Al", 0.1641, 0.8217, 0.8022], ["N", 0.406, 0.8597, 0.5816], ["O", 0.4883, 0.6176, 0.0541], ["O", 0.6203, 0.696, 0.5751], ["O", 0.7472, 0.5573, 0.0209], ["Dy", 0.5629, 0.1032, 0.9182], ["O", 0.9959, 0.5414, 0.9991], ["O", 0.6543, 0.9354, 0.4137], ["Dy", 0.1434, 0.4456, 0.568], ["Dy", 0.8169, 0.2023, 0.9061], ["O", 0.7323, 0.0277, 0.9342]]}, "structure_after_r2scan": {"lattice_angstrom": [[11.911, -0.166, -0.066], [-0.166, 11.044, -0.107], [-0.066, -0.107, 11.439]], "sites_fractional": [["O", 0.6115, 0.8212, 0.089], ["O", 0.0252, 0.3249, 0.2085], ["O", 0.1618, 0.0285, 0.1025], ["N", 0.4554, 0.9655, 0.8416], ["Dy", 0.7313, 0.7587, 0.4258], ["Dy", 0.46, 0.808, 0.9812], ["O", 0.3778, 0.9456, 0.1007], ["Dy", 0.9906, 0.7468, 0.3072], ["Dy", 0.2378, 0.7378, 0.4975], ["O", 0.4073, 0.1972, 0.0172], ["O", 0.4197, 0.168, 0.6208], ["Dy", 0.8342, 0.9295, 0.8003], ["N", 0.4439, 0.4262, 0.8258], ["O", 0.8173, 0.571, 0.535], ["O", 0.5164, 0.6924, 0.8203], ["Al", 0.7303, 0.6209, 0.6585], ["Dy", 0.6446, 0.3987, 0.3837], ["O", 0.6048, 0.0881, 0.1327], ["Dy", 0.7253, 0.0841, 0.5097], ["Dy", 0.34, 0.9989, 0.6807], ["N", 0.5815, 0.6029, 0.3301], ["O", 0.7254, 0.1994, 0.324], ["Dy", 0.0572, 0.398, 0.844], ["N", 0.8201, 0.4569, 0.296], ["Dy", 0.4171, 0.5853, 0.2225], ["Dy", 0.3235, 0.3682, 0.9645], ["Dy", 0.0137, 0.9072, 0.0418], ["O", 0.947, 0.3654, 0.4863], ["Al", 0.6644, 0.2267, 0.1869], ["O", 0.9745, 0.962, 0.6868], ["O", 0.9212, 0.0533, 0.1596], ["Dy", 0.237, 0.8941, 0.2348], ["Dy", 0.0756, 0.125, 0.7555], ["Al", 0.9079, 0.5041, 0.4205], ["Dy", 0.4611, 0.8966, 0.3991], ["Dy", 0.5902, 0.5301, 0.8935], ["Dy", 0.3416, 0.5887, 0.7685], ["N", 0.0493, 0.5857, 0.4136], ["Dy", 0.2935, 0.1876, 0.4819], ["N", 0.3485, 0.7388, 0.3267], ["O", 0.0498, 0.7707, 0.8911], ["Dy", 0.7497, 0.9509, 0.1173], ["Dy", 0.4731, 0.607, 0.5015], ["Dy", 0.9026, 0.2398, 0.3337], ["Dy", 0.16, 0.6392, 0.0152], ["O", 0.7032, 0.98, 0.6726], ["O", 0.8471, 0.8318, 0.9942], ["O", 0.8034, 0.7743, 0.2483], ["O", 0.2067, 0.3444, 0.4092], ["O", 0.1431, 0.3062, 0.6939], ["O", 0.75, 0.2819, 0.0784], ["N", 0.8164, 0.73, 0.7425], ["O", 0.1973, 0.9758, 0.8133], ["O", 0.2634, 0.4888, 0.1335], ["O", 0.8994, 0.0993, 0.4618], ["Dy", 0.8378, 0.3743, 0.643], ["Dy", 0.8814, 0.6619, 0.9129], ["O", 0.5444, 0.305, 0.2375], ["O", 0.2756, 0.7481, 0.8887], ["Dy", 0.0245, 0.975, 0.5103], ["O", 0.6973, 0.488, 0.7325], ["N", 0.1012, 0.7685, 0.1517], ["O", 0.2152, 0.5, 0.8796], ["O", 0.9516, 0.3126, 0.9782], ["Dy", 0.8736, 0.433, 0.1063], ["Dy", 0.6745, 0.6565, 0.1596], ["O", 0.9694, 0.0638, 0.9137], ["O", 0.6964, 0.2776, 0.5544], ["O", 0.6489, 0.2448, 0.8224], ["O", 0.5182, 0.4264, 0.5192], ["O", 0.1807, 0.0718, 0.5818], ["O", 0.9907, 0.5157, 0.7046], ["O", 0.9193, 0.2505, 0.7522], ["N", 0.3542, 0.0522, 0.3505], ["O", 0.1419, 0.7793, 0.6599], ["O", 0.1801, 0.2279, 0.9321], ["Dy", 0.143, 0.4566, 0.2795], ["Dy", 0.0465, 0.1813, 0.0716], ["O", 0.1233, 0.8651, 0.3883], ["Dy", 0.2871, 0.0504, 0.967], ["N", 0.2924, 0.5679, 0.58], ["Dy", 0.54, 0.317, 0.6775], ["O", 0.9064, 0.81, 0.4775], ["Dy", 0.4388, 0.1307, 0.1961], ["Dy", 0.5624, 0.8478, 0.7032], ["Dy", 0.9675, 0.7022, 0.6284], ["Al", 0.1646, 0.8186, 0.8073], ["N", 0.4095, 0.8436, 0.5778], ["O", 0.498, 0.6069, 0.0584], ["O", 0.6236, 0.6952, 0.5835], ["O", 0.753, 0.5556, 0.0134], ["Dy", 0.5633, 0.1118, 0.9269], ["O", 0.0023, 0.541, 0.9967], ["O", 0.644, 0.9262, 0.4162], ["Dy", 0.1345, 0.4424, 0.5663], ["Dy", 0.8152, 0.2029, 0.9044], ["O", 0.7275, 0.0286, 0.9378]]}, "run_times": ["r²SCAN and HSE06 on the channel's crystal in our DFT code (8 atoms): 26 s on 16 vCPUs (Intel Xeon).", "melt, quench and vibrations of the glass with PET-MAD, 6 runs (97 atoms): 771 to 2,212 s each on 4 vCPUs (AMD EPYC, Intel Xeon).", "r²SCAN relaxation of the glass in our DFT code, 6 runs (97 atoms): 201 to 434 s each on 16 vCPUs (Intel Xeon).", "levels of the glass in our DFT code, once with HSE06 and twice with dielectric-dependent PBE0, 6 runs (97 atoms): 341 to 575 s each on 16 vCPUs (AMD EPYC, Intel Xeon).", "melt and quench of the insulator on the channel with PET-MAD, 10 runs (216 atoms): 539 to 1,076 s each on 16 vCPUs (AMD EPYC, Intel Xeon).", "r²SCAN relaxation of the stack in our DFT code, 10 runs (216 atoms): 137 to 373 s each on 16 vCPUs (AMD EPYC, Intel Xeon)."]}